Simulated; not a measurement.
{"formula": "Ag3ZnAl2", "space_group": "Pmmn", "property": "electric field gradients and quadrupole couplings", "method": {"name": "r²SCAN", "program": "dft", "known_error": "In our tests on 74 crystals, 83 quadrupole couplings of various elements lay typically 10% from the measured ones, and within 25% four times in five, though small ones can be far off."}, "notes": ["The gradients are for atoms at rest. Vzz is the tensor's principal value of largest size. A coupling is the size of eQVzz/h, for the isotope's tabulated quadrupole moment Q (Stone, IAEA, INDC(NDS)-0833, 2021). A site's number counts its element's sites in the structure's order."], "caution": "Some of these results are doubtful; see the notes after them.", "values": {"sites": {"Ag1": {"Vzz_1e21_V_per_m2": null}, "Ag2": {"Vzz_1e21_V_per_m2": null}, "Zn": {"Vzz_1e21_V_per_m2": -2.3, "asymmetry": 0.07, "isotope": "67Zn", "quadrupole_coupling_size_MHz": 6.77, "highest_NQR_line_MHz": 2.03}, "Al": {"Vzz_1e21_V_per_m2": -1.17, "asymmetry": 0.23, "Vzz_axis": "at 25° to its shortest bond (to Ag)", "isotope": "27Al", "quadrupole_coupling_size_MHz": 4.16, "highest_NQR_line_MHz": 1.23}}}, "structure": {"origin_choice": 2, "cell": {"a": 4.666, "b": 8.711, "c": 4.749}, "sites": [["Ag", "2a", 0.25, 0.25, 0.095], ["Ag", "4e", 0.25, 0.5819, 0.1025], ["Zn", "2b", 0.25, 0.75, 0.5947], ["Al", "4e", 0.25, 0.0846, 0.5894]], "relaxed_in": "r²SCAN", "starting_structure": "a calculated one from the Alexandria database"}, "ground_state": {"method": "r²SCAN", "program": "dft", "energy_above_hull_meV_per_atom": 10, "magnetic_order": "none"}, "notes_on_the_results": {"notes": ["In 10²¹ V/m², Vzz comes out as −0.28 (asymmetry 0.53) at Ag1 and +0.57 (asymmetry 0.90) at Ag2. That isn't given as a value, since it changes much with the k-points.", "At Al, a coarser mesh of k-points changes the gradient by 9%.", "By Löwdin's projections, Al's p orbital along the axis of Vzz holds 0.99 electrons, and the two across it 0.87 each on average. These counts move charge from anions to cations, so they compare only between sites with like neighbours, and to about 0.03 electron. In our tests an imbalance of under 0.2 electron followed the gradient poorly.", "At Zn, a coarser mesh of k-points may change the gradient by up to a quarter, or by 0.04 × 10²¹ V/m² where it is small.", "Where the asymmetry is near 1, Vzz's sign and axis say little."]}, "run_times": {"this_property": ["r²SCAN single point with electric field gradients (12 atoms, 968 k-points): 15 s on 16 vCPUs (AMD EPYC).", "r²SCAN single point with electric field gradients (12 atoms, 448 k-points): 22 s on 4 vCPUs (AMD EPYC).", "r²SCAN single point (12 atoms, 448 k-points): 36 s on 4 vCPUs (AMD EPYC).", "Together these used 7.9 vCPU-minutes."]}}